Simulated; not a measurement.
{"formula": "CsHPO3F", "space_group": "P-1", "property": "spin–orbit splittings at the band edges", "method": {"name": "r²SCAN with spin–orbit coupling", "program": "dft", "known_error": "In our tests on 11 semiconductors with no atom heavier than tellurium, r²SCAN's split-off energies were typically 5% under the measured ones (in Carrier and Wei, arXiv:cond-mat/0403409), while its gaps are usually too narrow, and its spin splittings have had only one test against measurement (Sakano et al., arXiv:1205.3005)."}, "notes": ["The bands, and so the gap, were made self-consistent with spin–orbit coupling, with no atom moved.", "The crystal has an inversion, which with time reversal keeps every level twofold, so no band's spins are split.", "The remaining notes are on the crystal's structure and ground state.", "The gap in r²SCAN is typically 20 to 30% too narrow, by our tests."], "values": {"r²SCAN_gap_without_the_coupling_eV": 6.1, "r²SCAN_gap_with_the_coupling_eV": 6.1, "valence_top_at": "Γ", "conduction_bottom_at": "Γ", "valence_spin_splitting_meV": 0, "valence_spin_splitting_coefficient_α_eV_Å": 0, "conduction_spin_splitting_meV": 0, "conduction_spin_splitting_coefficient_α_eV_Å": 0}, "structure": {"cell": {"a": 5.459, "b": 5.911, "c": 7.741, "alpha": 110.2, "beta": 102.01, "gamma": 91.68}, "sites": [["Cs", "2i", 0.0967, 0.363, 0.2315], ["H", "2i", 0.4639, 0.8144, 0.5364], ["P", "2i", 0.3388, 0.1341, 0.7333], ["O", "2i", 0.1153, 0.1694, 0.8163], ["O", "2i", 0.36, 0.8561, 0.6368], ["O", "2i", 0.3828, 0.2736, 0.6108], ["F", "2i", 0.4198, 0.7862, 0.0941]], "relaxed_in": "r²SCAN", "starting_structure": "a calculated one from the Materials Project"}, "ground_state": {"method": "r²SCAN", "program": "dft", "energy_above_hull_meV_per_atom": 0, "magnetic_order": "none"}, "notes_on_the_results": {"notes": ["Without the coupling, neither edge is a threefold level that lies clear of the other bands, so no split-off energy is given."]}, "run_times": {"this_property": ["r²SCAN+SOC single point with band energies (14 atoms, 48 k-points, with a search for the band edges over many further k-points): 12 s on 16 vCPUs (AMD EPYC)."]}}